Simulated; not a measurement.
{"formula": "Sc3Si2", "space_group": "P4/mbm", "property": "magnetic ordering temperature, exchange couplings and magnons", "method": {"name": "r²SCAN linear response, with a classical Monte Carlo", "program": "The DFT code and UppASD 6.0.2"}, "notes": ["The spins are turned slightly, with all the electrons free to relax, and the energy is mapped on E = −Σ J e·e over pairs of unit vectors, so a positive J favours parallel spins.", "The Curie–Weiss temperature is much rougher than an ordering temperature, and can have the wrong sign where couplings compete.", "A coupling's neighbours are the number of such pairs that an atom of its first site has, on average.", "An element's sites are numbered as they come in the structure."], "caution": "Some of these results are doubtful; see the notes after them.", "values": {"curie_temperature_K": 37, "mean_field_temperature_K": 50, "curie_weiss_temperature_K": 48, "model_keeps_the_order": true, "magnon_bandwidth_meV": 207, "mean_spins_with_what_they_induce_μB": {"Sc1": 0.33, "Sc2": 0.16}, "chief_couplings": [{"pair": "Sc1–Sc2", "distance_Å": 3.25, "neighbours": 8, "J_meV": 1.73}, {"pair": "Sc1–Sc2", "distance_Å": 5.27, "neighbours": 8, "J_meV": 0.27}, {"pair": "Sc2–Sc2", "distance_Å": 3.46, "neighbours": 1, "J_meV": 0.87}, {"pair": "Sc2–Sc2", "distance_Å": 3.66, "neighbours": 4, "J_meV": -0.12}, {"pair": "Sc2–Sc2", "distance_Å": 3.94, "neighbours": 2, "J_meV": 0.68}, {"pair": "Sc2–Sc2", "distance_Å": 5.18, "neighbours": 2, "J_meV": -1.05}, {"pair": "Sc2–Sc2", "distance_Å": 5.38, "neighbours": 8, "J_meV": 0.29}, {"pair": "Sc2–Sc2", "distance_Å": 6.45, "neighbours": 1, "J_meV": -0.26}, {"pair": "Sc1–Sc1", "distance_Å": 3.94, "neighbours": 2, "J_meV": -0.04}, {"pair": "Sc1–Sc1", "distance_Å": 4.96, "neighbours": 4, "J_meV": 0.8}]}, "structure": {"cell": {"a": 7.011, "c": 3.944}, "sites": [["Sc", "2a", 0, 0, 0], ["Sc", "4h", 0.1745, 0.6745, 0.5], ["Si", "4g", 0.3781, 0.8781, 0]], "relaxed_in": "r²SCAN", "starting_structure": "a calculated one from the Open Quantum Materials Database"}, "ground_state": {"method": "r²SCAN", "program": "dft", "energy_above_hull_meV_per_atom": 54, "magnetic_order": "ferromagnetic", "kind_of_order_is_decided_in_this_method": false}, "notes_on_the_results": {"notes": ["No d or f shell in it has a moment of over 0.25 μB, so the model takes the atoms with the largest moments for its spins. Such moments needn't act as rigid spins, so its temperatures may be far off.", "In this calculation it is a metal.", "All of one atom's couplings add up to: Sc1 +18.7, Sc2 +8.59 meV. The model fades them out between 12 and 24 Å, and each sum is of the faded ones, though the chief couplings are given whole.", "In the model this order is stable against every small turn, so no spiral, canting or other order lies lower.", "Moments this small change their size as they turn, which the model leaves out, so the temperatures may be wrong by a factor of two or more. Couplings that oppose this order cancel 44% of those that favour it. The Monte Carlo's figure is sensitive to errors in that share.", "The magnons are from linear spin-wave theory without anisotropy, and the stiffness D of ħω = Dq² is 157 meV Å², the geometric mean of three principal values that run from 120 to 270. That is an exchange stiffness A of 0.43 pJ/m. But the long waves depend too much on distant couplings for that to be given as a value. The higher magnons would be broadened by the electrons' spin flips. The model holds these small moments at a fixed size, so its magnons may be far off.", "The response is on a k-mesh of 500 points, with a smearing of 0.1 eV.", "A metal's distant couplings converge slowly. In our test on 142 metals of up to 16 atoms, by the force theorem, a k-mesh 1.5 times as fine, with the couplings faded out by 36 Å, changed the mean-field temperature by a median 1%. It changed those stiffnesses and magnon speeds that we would give as values by a median 3%, and one in ten by over 14%, and it reversed the order's stability against small turns in 9 of the metals.", "The remaining notes are on the crystal's structure and ground state.", "The magnetic order is undecided, since the lowest states are too close to rank with confidence. DFT often gives a metal weak moments that the real one lacks, so this one's may not be real."]}, "run_times": {"this_property": ["r²SCAN single point (10 atoms, 72 k-points, spin-polarised, light settings): 8 s on 4 vCPUs (AMD EPYC).", "r²SCAN single point with exchange couplings (10 atoms, 500 k-points, spin-polarised): 40 min on 8 vCPUs (Intel Xeon).", "UppASD, classical Heisenberg Monte Carlo temperature scan with the model's ground state and spin waves (6 spins and 5,398 couplings per cell, supercells of some thousands of spins): 7.4 min on 4 vCPUs (AMD EPYC).", "Together these used 5.8 vCPU-hours."]}}